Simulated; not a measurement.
{"property": "how strain changes a point defect's energies", "host": "fcc Pt", "formula": "Pt", "defect": "Ti on a site of Pt", "symbol": "Ti_Pt", "method": "Plane-wave PAW DFT, in a supercell of 108 sites with 6×6×6 k-points, Methfessel–Paxton smearing of 0.2 eV and the defect's own symmetry, at 0 K and without vibrations, dispersion or spin–orbit coupling. It started on that site and was rattled and relaxed, and no other site was searched. PBEsol relaxed the atoms to 0.005 eV/Å without strain, and to 0.01 at each strain of the series. r²SCAN and RPBE each moved the atoms again, without strain. Each method has its own lattice and elastic constants, and its cutoff's middle is 390 eV in PBEsol, 570 eV in r²SCAN and 390 eV in RPBE. Each relaxed cell was searched for lower electronic states of that symmetry. A strained one starts from the unstrained structure and magnetic order, so another form may come lower under strain. Dipoles come from the stress less the perfect supercell's, averaged over the defect's own symmetry.", "known_error": "On about 4×4×4 k-points the main method (PBEsol, or RPBE in Fe, Co and Ni) missed 63 measured volumes of solutes and vacancies in elemental metals by just over 25% of their mean size on average, with every clear sign right, which narrowly fails a mark that was set beforehand. It was worst in iron and for both vacancies that were checked, whose contractions came out about twice the measured ones. No compound was checked. The series' departures from straight lines depend on the k-mesh, and are unsure.", "definitions": "Strain and stress are positive in tension. The conventional cell's a lies along x and its b in the plane of x and y, and tensors are listed as xx, yy, zz, yz, xz and xy. The elastic dipole is minus the formation energy's slope in the strain, with the atoms' chemical potentials fixed. The relaxation volume is that energy's slope in the pressure, where 1 Å³ is 6.24 meV/GPa. It's the crystal's change of volume at a fixed number of sites. An atom's listed neighbours are only its nearest, and may leave out bonds that are over about a tenth longer. Under biaxial strain the crystal is a film on the named plane with a free face, and under uniaxial stress a bar along the named direction with free sides, both by linear elasticity.", "notes": ["r²SCAN has no value for the defect, since the perfect supercell fell into another electronic state."], "host_crystal": {"space_group": "Fm-3m", "a_b_c_Å": {"PBEsol": [3.918, 3.918, 3.918], "r²SCAN": [3.94, 3.94, 3.94], "RPBE": [3.992, 3.992, 3.992]}, "volume_per_atom_Å3": {"PBEsol": 15.03, "r²SCAN": 15.29, "RPBE": 15.91}, "bulk_modulus_GPa": {"PBEsol": 288, "r²SCAN": 272, "RPBE": 231}, "elastic_constants_in_PBEsol_GPa": {"C11": 359, "C12": 253, "C44": 76}}, "structure_in_PBEsol": {"point_group_within_0.04_Å": "m-3m", "in_words": "One Ti has 12 Pt at 2.73 Å, and lies on a site of Pt, which in the perfect crystal has 12 neighbours at a mean 2.77 Å.", "nearest_atoms_Å": ["Ti 0.00 0.00 0.00", "Pt 1.93 1.93 0.00", "Pt 1.93 0.00 1.93", "Pt 1.93 0.00 -1.93", "Pt -1.93 1.93 0.00", "Pt -1.93 -1.93 0.00", "Pt 0.00 -1.93 -1.93", "Pt -1.93 0.00 1.93", "Pt 0.00 1.93 1.93", "Pt 0.00 -1.93 1.93", "Pt 1.93 -1.93 0.00", "Pt -1.93 0.00 -1.93", "Pt 0.00 1.93 -1.93"]}, "Bader_charges_and_volumes_in_PBEsol": "Ti +1.58 e and 8.7 Å³", "elastic_dipole_eV": {"PBEsol": [-1.5, -1.5, -1.5, 0.0, 0.0, 0.0], "RPBE": [-1.2, -1.2, -1.2, 0.0, 0.0, 0.0]}, "relaxation_volume_Å3": {"PBEsol": -0.8, "RPBE": -0.8}, "slopes_of_the_formation_energy": {"meV_per_%_of_biaxial_strain": {"(1 1 1)": {"PBEsol": 12, "RPBE": 9}}, "meV_per_%_of_strain_under_uniaxial_stress": {"[1 0 0]": {"PBEsol": 3, "RPBE": 2}}}, "agreement_of_the_methods": "Each of the defect's volumes and slopes has 2 methods. Of the 2 that aren't close to zero, they agree on every sign, and their range is a median 12% of the largest size.", "series_in_PBEsol": {"hydrostatic_pressure": {"volume_change_%": [-1.5, 0.0, 1.5], "pressure_GPa": [4.5, 0.0, -4.13], "defect": {"change_in_formation_energy_meV": [-24, 0, 20], "mean_distance_from_Ti_to_its_12_nearest_Pt_Å": [2.715, 2.727, 2.741]}}, "biaxial_strain_on_(1 1 1)": {"strain_%": [-2.0, -1.0, 0.0, 1.0, 2.0], "stress_GPa": [-8.05, -3.65, 0.0, 3.17, 6.1], "volume_change_per_unit_strain": 0.78, "defect": {"change_in_formation_energy_meV": [17, 0, 0, 23, 67], "mean_distance_from_Ti_to_its_12_nearest_Pt_Å": [2.714, 2.72, 2.727, 2.734, 2.74]}}, "uniaxial_stress_along_[1 0 0]": {"strain_%": [-1.0, 0.0, 1.0], "stress_GPa": [-1.44, 0.0, 1.56], "volume_change_per_unit_strain": 0.17, "defect": {"change_in_formation_energy_meV": [-2, 0, 3], "mean_distance_from_Ti_to_its_12_nearest_Pt_Å": [2.726, 2.727, 2.729]}}}, "run_times": ["PBEsol relaxation, in the DFT code (108 atoms): 75 s on 32 vCPUs (AMD EPYC).", "PBEsol relaxation and search for lower states of the perfect supercell, in the DFT code (108 atoms): 134 s on 32 vCPUs (AMD EPYC).", "PBEsol relaxation and search for lower states, in the DFT code (108 atoms): 119 s on 32 vCPUs (AMD EPYC).", "PBEsol relaxations and searches for lower states under strain of the perfect supercell, in the DFT code, 3 runs (108 atoms): 250 to 913 s each on 32 vCPUs (AMD EPYC).", "PBEsol relaxations and searches for lower states under strain, in the DFT code, 3 runs (108 atoms): 426 to 1,500 s each on 32 vCPUs (Intel Xeon).", "r²SCAN relaxation and search for lower states of the perfect supercell, in the DFT code (108 atoms): 487 s on 32 vCPUs (Intel Xeon).", "r²SCAN relaxation and search for lower states, in the DFT code (108 atoms): 965 s on 32 vCPUs (AMD EPYC).", "RPBE relaxation and search for lower states of the perfect supercell, in the DFT code (108 atoms): 155 s on 32 vCPUs (AMD EPYC).", "RPBE relaxation and search for lower states, in the DFT code (108 atoms): 521 s on 32 vCPUs (Intel Xeon)."]}